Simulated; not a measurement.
{"material": "P-6m2 WC(10-10) on I4₁/amd Mo₂N(001)", "family": "joints between two conductors", "design": {"substrate": "Mo2N", "film": "WC", "fit": 1}, "method": "One abrupt interface between two stoichiometric slabs in vacuum, at 0 K, with the film strained to the substrate. Indices are on the axes of each space group's standard setting. Each crystal was relaxed beforehand in r²SCAN+rVV10 in VASP. The learned potential PET-MAD ranked its faces and endings, and with D3 chose the arrangement, and but for magnetic metals and some other magnets set the film's thinning and inner displacements and each slab's far face, which DFT holds as they are. r²SCAN+rVV10 in our DFT code (PAW, 480 eV, dipole correction) relaxed up to 6 Å on each side of the interface, and the same atoms of each slab alone, for up to three pairs of endings. The values are those of the pair with the highest work of separation less the cost of its two cuts, which is the potential's less what the bare slabs gain in DFT.", "check_against_measurements": {"summary": "The works were compared with published values for 30 pairs. The 6 pairs of solid elements, whose values rest on estimated surface energies, were 0.27 J/m² off (root mean square), but the 24 of a metal on a carbide, nitride or boride, mostly measured as liquid drops and then raised by 28% (the median by which the solid metals' calculated surface energies exceed their liquids' measured surface tensions), were 1.3 J/m² too high on average, and their differences hardly beat predicting none (1.15 against 1.26 J/m²). The work functions of 41 faces, nearly all of elements, were 0.31 eV off, and 0.11 eV too low on average. Works between other compounds, and the distance, are unchecked. About a fifth of the library was added after this comparison: most of its magnets, ordered alloys and semimetals, every crystal of over 24 atoms, and those with Pr, Nd or a noble gas.", "properties": {"work of separation": {"bar": "missed, with an error in a change of 1.18 J/m², against a bar of 0.45 and 1.44 for predicting no change", "least_change_taken_as_resolved": "1.45 J/m²"}, "contact potential": {"bar": "missed, with an error in a change of 0.41 eV, against a bar of 0.30 and 0.82 for predicting no change", "least_change_taken_as_resolved": "0.45 eV"}}}, "warnings": ["Nothing tests how far the two crystals would react in time, or whether this interface could be grown. Other faces, endings or oxygen contents can give very different values."], "substrate": {"formula": "Mo2N", "space_group": "I4_1/amd", "lattice_lengths_A": [4.255, 4.255, 7.913], "face": "(001)", "cells_in_the_ending": 1, "outer_planes_before_relaxing": "Mo₂N, Mo₂N at 2.1 Å", "on_the_relaxed_bare_face": "each element's outermost atom lies at a depth of 0.0 Å for N and 0.3 Å for Mo", "bare_work_function_eV": 3.76}, "film": {"formula": "WC", "space_group": "P-6m2", "lattice_lengths_A": [2.905, 2.905, 2.833], "face": "(10-10)", "cells_in_the_ending": 1, "outer_planes_before_relaxing": "C, W at 0.8 Å, C at 2.5 Å", "on_the_relaxed_bare_face": "each element's outermost atom lies at a depth of 0.0 Å for C and 0.6 Å for W", "note": "The lattice lengths are the unstrained crystal's, and the bare levels the strained film's.", "bare_work_function_eV": 5.55}, "fit": "9 cells of WC(10-10) on 4 of Mo₂N(001), with [1-210] along [100], in 72.4 Å² and 162 atoms; the film is strained by +0.1% and −2.3% in the plane and +0.6% along its normal", "values": {"work_of_separation_J_per_m2": 4.35, "shortest_distance_across_A": 2.0, "contact_potential_eV": 1.8}, "standard_errors": {}, "definitions": {"work_of_separation_J_per_m2": "The energy to part the interface into two relaxed slabs, with the film still strained.", "shortest_distance_across_A": "The shortest distance between an atom of the substrate and one of the film.", "contact_potential_eV": "The film's work function less the substrate's, on the bare faces that join."}, "search": ["the learned potential PET-MAD, with D3's dispersion, relaxed 32 placings, and has a work of separation of 4.00 J/m² for this one", "Mo₂N ends, before relaxing and in one cell of its face, in Mo₂N, Mo₂N at 2.1 Å", "WC ends, before relaxing and in one cell of its face, in C, W at 0.8 Å, C at 2.5 Å"], "other_endings": [], "bonding": "shortest distance across 2.00 Å (C–Mo, the film's atom first); contacts within 1.17 times their covalent radii and 0.7 Å of both atoms' shortest: C–Mo 19.3 per nm² at 2.00–2.62 Å, W–Mo 5.5 per nm² at 2.75 Å", "structure": {"cell_A": [[8.51, 0.0, 0.0], [0.0, 8.51, 0.0], [0.0, 0.0, 36.0]], "symbols": "Mo N Mo Mo N Mo Mo N Mo Mo N Mo Mo N Mo Mo N Mo Mo N Mo Mo N Mo Mo N Mo Mo N Mo Mo N Mo Mo N Mo Mo N Mo Mo N Mo Mo N Mo Mo N Mo Mo N Mo Mo N Mo Mo N Mo Mo N Mo Mo N Mo Mo N Mo Mo N Mo Mo N Mo W C W C W C W C W C W C W C W C W C W C W C W C W C W C W C W C W C W C W C W C W C W C W C W C W C W C W C W C W C W C W C W C W C W C W C W C W C W C W C W C W C W C W C W C W C", "substrate_atoms": 72, "positions_from_the_learned_potential_A": [[2.1, 2.26, 6.81], [8.48, 2.05, 6.51], [4.24, 4.22, 6.86], [2.1, 0.01, 8.56], [2.09, 2.11, 8.8], [4.23, 2.08, 8.68], [8.48, 0.02, 10.61], [2.08, 0.0, 10.69], [2.14, 2.13, 10.88], [8.49, 2.14, 12.67], [0.0, 8.5, 12.59], [2.15, 4.26, 12.8], [2.13, 2.16, 14.47], [0.0, 2.14, 14.78], [4.24, 4.26, 14.86], [2.12, 0.01, 16.76], [2.16, 2.11, 16.46], [4.31, 2.38, 16.85], [2.1, 6.51, 6.81], [8.48, 6.31, 6.51], [4.24, 8.48, 6.86], [2.1, 4.26, 8.56], [2.09, 6.36, 8.8], [4.23, 6.33, 8.68], [8.48, 4.28, 10.61], [2.08, 4.26, 10.69], [2.14, 6.39, 10.88], [8.5, 6.37, 12.67], [0.01, 4.25, 12.65], [2.15, 0.0, 12.76], [2.13, 6.36, 14.47], [0.0, 6.39, 14.77], [4.34, 0.0, 14.91], [2.27, 4.26, 16.66], [2.16, 6.41, 16.46], [4.31, 6.15, 16.85], [6.36, 2.26, 6.81], [4.23, 2.05, 6.51], [8.5, 4.22, 6.86], [6.36, 0.01, 8.56], [6.34, 2.11, 8.8], [8.48, 2.08, 8.68], [4.22, 0.02, 10.61], [6.33, 0.0, 10.69], [6.4, 2.13, 10.88], [4.24, 2.12, 12.55], [4.26, 8.51, 12.73], [6.39, 4.25, 12.77], [6.39, 2.1, 14.49], [4.25, 2.12, 14.68], [0.09, 4.27, 14.72], [6.36, 0.0, 16.6], [6.45, 2.14, 16.48], [0.08, 1.84, 16.88], [6.36, 6.51, 6.81], [4.23, 6.31, 6.51], [8.5, 8.48, 6.86], [6.36, 4.26, 8.56], [6.34, 6.36, 8.8], [8.48, 6.33, 8.68], [4.22, 4.28, 10.61], [6.33, 4.26, 10.69], [6.4, 6.39, 10.88], [4.24, 6.39, 12.54], [4.27, 4.25, 12.72], [6.37, 8.51, 12.79], [6.39, 6.41, 14.48], [4.25, 6.4, 14.68], [8.46, 0.01, 14.59], [6.26, 4.26, 16.79], [6.46, 6.39, 16.48], [0.08, 6.69, 16.88], [7.19, 1.43, 29.49], [0.09, 0.01, 28.73], [0.1, 1.43, 27.03], [7.19, 0.01, 26.17], [7.19, 1.43, 24.49], [0.1, 0.01, 23.64], [0.1, 1.43, 21.94], [7.2, 0.01, 21.08], [7.2, 1.42, 19.39], [0.11, 0.01, 18.43], [1.51, 1.43, 29.49], [2.93, 0.01, 28.73], [2.94, 1.43, 27.03], [1.52, 0.01, 26.17], [1.52, 1.43, 24.49], [2.94, 0.01, 23.64], [2.94, 1.43, 21.95], [1.52, 0.01, 21.08], [1.51, 1.43, 19.4], [2.95, 0.01, 18.63], [4.35, 1.43, 29.49], [5.77, 0.01, 28.73], [5.77, 1.43, 27.03], [4.35, 0.01, 26.17], [4.36, 1.43, 24.49], [5.78, 0.01, 23.64], [5.78, 1.43, 21.95], [4.36, 0.01, 21.12], [4.36, 1.43, 19.44], [5.78, 0.01, 18.62], [7.19, 7.11, 29.49], [0.09, 5.69, 28.73], [0.1, 7.11, 27.03], [7.19, 5.69, 26.17], [7.19, 7.11, 24.49], [0.1, 5.69, 23.64], [0.1, 7.11, 21.94], [7.2, 5.69, 21.09], [7.2, 7.11, 19.39], [0.1, 5.67, 18.65], [1.51, 7.11, 29.49], [2.93, 5.69, 28.73], [2.94, 7.11, 27.03], [1.52, 5.69, 26.17], [1.52, 7.11, 24.49], [2.94, 5.69, 23.64], [2.94, 7.11, 21.95], [1.52, 5.69, 21.1], [1.51, 7.11, 19.4], [2.98, 5.66, 18.62], [4.35, 7.11, 29.49], [5.77, 5.69, 28.73], [5.77, 7.11, 27.03], [4.35, 5.69, 26.17], [4.36, 7.11, 24.49], [5.78, 5.69, 23.64], [5.78, 7.11, 21.95], [4.36, 5.69, 21.11], [4.36, 7.11, 19.44], [5.73, 5.65, 18.63], [7.19, 4.27, 29.49], [0.09, 2.85, 28.73], [0.1, 4.27, 27.03], [7.19, 2.85, 26.17], [7.19, 4.27, 24.49], [0.1, 2.85, 23.64], [0.1, 4.27, 21.95], [7.2, 2.84, 21.09], [7.19, 4.27, 19.43], [0.1, 2.86, 18.65], [1.51, 4.27, 29.49], [2.93, 2.85, 28.73], [2.94, 4.27, 27.03], [1.52, 2.85, 26.17], [1.52, 4.27, 24.49], [2.94, 2.85, 23.64], [2.94, 4.27, 21.95], [1.52, 2.85, 21.1], [1.53, 4.27, 19.41], [2.98, 2.88, 18.61], [4.35, 4.27, 29.49], [5.77, 2.85, 28.73], [5.77, 4.27, 27.03], [4.35, 2.85, 26.17], [4.36, 4.27, 24.49], [5.78, 2.85, 23.64], [5.78, 4.27, 21.95], [4.36, 2.84, 21.11], [4.36, 4.27, 19.44], [5.73, 2.88, 18.63]], "relaxed_positions_A": [[2.1, 2.26, 6.81], [8.48, 2.05, 6.51], [4.24, 4.22, 6.86], [2.1, 0.01, 8.56], [2.09, 2.11, 8.8], [4.23, 2.08, 8.68], [8.48, 0.02, 10.61], [2.08, 0.0, 10.69], [2.14, 2.13, 10.88], [8.51, 2.14, 12.62], [0.01, 8.5, 12.67], [2.14, 4.25, 12.78], [2.13, 2.12, 14.48], [0.01, 2.13, 14.72], [4.27, 4.26, 14.81], [2.12, 0.0, 16.78], [2.12, 2.12, 16.47], [4.26, 2.4, 16.87], [2.1, 6.51, 6.81], [8.48, 6.31, 6.51], [4.24, 8.48, 6.86], [2.1, 4.26, 8.56], [2.09, 6.36, 8.8], [4.23, 6.33, 8.68], [8.48, 4.28, 10.61], [2.08, 4.26, 10.69], [2.14, 6.39, 10.88], [8.51, 6.36, 12.62], [0.01, 4.25, 12.68], [2.13, -0.0, 12.79], [2.14, 6.39, 14.48], [0.01, 6.38, 14.72], [4.26, 0.0, 14.84], [2.28, 4.26, 16.83], [2.12, 6.4, 16.47], [4.26, 6.11, 16.87], [6.36, 2.26, 6.81], [4.23, 2.05, 6.51], [8.5, 4.22, 6.86], [6.36, 0.01, 8.56], [6.34, 2.11, 8.8], [8.48, 2.08, 8.68], [4.22, 0.02, 10.61], [6.33, 0.0, 10.69], [6.4, 2.13, 10.88], [4.26, 2.11, 12.61], [4.26, 8.51, 12.68], [6.39, 4.25, 12.78], [6.39, 2.13, 14.48], [4.26, 2.12, 14.73], [0.01, 4.26, 14.82], [6.41, 0.0, 16.79], [6.4, 2.12, 16.47], [0.01, 1.93, 16.84], [6.36, 6.51, 6.81], [4.23, 6.31, 6.51], [8.5, 8.48, 6.86], [6.36, 4.26, 8.56], [6.34, 6.36, 8.8], [8.48, 6.33, 8.68], [4.22, 4.28, 10.61], [6.33, 4.26, 10.69], [6.4, 6.39, 10.88], [4.26, 6.39, 12.6], [4.26, 4.25, 12.69], [6.39, 8.51, 12.79], [6.39, 6.39, 14.48], [4.26, 6.39, 14.72], [8.53, 0.0, 14.74], [6.25, 4.26, 16.82], [6.41, 6.4, 16.47], [0.01, 6.59, 16.85], [7.09, 1.42, 29.49], [0.0, 0.0, 28.74], [0.01, 1.42, 27.04], [7.1, 0.0, 26.17], [7.1, 1.42, 24.49], [0.01, 0.0, 23.64], [0.01, 1.42, 21.96], [7.11, 0.0, 21.11], [7.11, 1.41, 19.43], [0.01, 0.0, 18.61], [1.42, 1.42, 29.49], [2.84, 0.0, 28.74], [2.84, 1.42, 27.04], [1.42, 0.0, 26.17], [1.43, 1.42, 24.49], [2.85, 0.0, 23.64], [2.84, 1.42, 21.97], [1.42, 0.0, 21.11], [1.42, 1.41, 19.43], [2.84, 0.0, 18.65], [4.26, 1.42, 29.49], [5.67, 0.0, 28.74], [5.68, 1.42, 27.04], [4.26, 0.0, 26.17], [4.26, 1.42, 24.49], [5.68, 0.0, 23.64], [5.69, 1.42, 21.97], [4.26, 0.0, 21.12], [4.26, 1.43, 19.45], [5.68, 0.0, 18.65], [7.09, 7.1, 29.49], [0.0, 5.68, 28.74], [0.01, 7.1, 27.04], [7.1, 5.68, 26.17], [7.1, 7.1, 24.49], [0.01, 5.68, 23.64], [0.01, 7.1, 21.96], [7.1, 5.68, 21.11], [7.11, 7.11, 19.43], [0.01, 5.69, 18.66], [1.42, 7.1, 29.49], [2.84, 5.68, 28.74], [2.84, 7.1, 27.04], [1.42, 5.68, 26.17], [1.43, 7.1, 24.49], [2.85, 5.68, 23.64], [2.84, 7.09, 21.97], [1.43, 5.68, 21.11], [1.42, 7.11, 19.43], [2.89, 5.63, 18.63], [4.26, 7.1, 29.49], [5.67, 5.68, 28.74], [5.68, 7.1, 27.04], [4.26, 5.68, 26.17], [4.26, 7.1, 24.49], [5.68, 5.68, 23.64], [5.69, 7.09, 21.97], [4.26, 5.68, 21.13], [4.26, 7.09, 19.45], [5.64, 5.63, 18.63], [7.09, 4.26, 29.49], [0.0, 2.84, 28.74], [0.01, 4.26, 27.04], [7.1, 2.84, 26.17], [7.1, 4.26, 24.49], [0.01, 2.84, 23.64], [0.01, 4.26, 21.96], [7.1, 2.84, 21.11], [7.1, 4.26, 19.44], [0.01, 2.83, 18.66], [1.42, 4.26, 29.49], [2.84, 2.84, 28.74], [2.84, 4.26, 27.04], [1.42, 2.84, 26.17], [1.43, 4.26, 24.49], [2.85, 2.84, 23.64], [2.84, 4.26, 21.97], [1.43, 2.84, 21.11], [1.43, 4.26, 19.44], [2.89, 2.89, 18.63], [4.26, 4.26, 29.49], [5.67, 2.84, 28.74], [5.68, 4.26, 27.04], [4.26, 2.84, 26.17], [4.26, 4.26, 24.49], [5.68, 2.84, 23.64], [5.68, 4.26, 21.97], [4.26, 2.83, 21.13], [4.26, 4.26, 19.48], [5.63, 2.89, 18.63]], "largest_force_eV_per_A": 0.059}, "run_times": ["structure search with the learned potential PET-MAD and D3 (162 atoms): 197 s on 16 vCPUs (Intel Xeon).", "r²SCAN+rVV10 relaxation of a slab in our DFT code, 3 runs (72 to 162 atoms): 77 to 450 s each on 16 vCPUs (AMD EPYC, Intel Xeon).", "r²SCAN+rVV10 single point of a slab in our DFT code, 3 runs (72 to 162 atoms): 25 to 274 s each on 16 vCPUs (AMD EPYC)."]}